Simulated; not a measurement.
{"series": "Permittivity and gap: rutile TiO₂ with n times 1 Gd for Ti and 1 Ta for Ti, in the lowest arrangement found, stress-free", "what_changes": "the share", "about": "These values are gathered from the members' own records, and the series may have further members that aren't given here. A pair of members is compared in the methods that have both. The methods disagree on it if two put it in opposite orders, each by more than any stated margin, and it's otherwise too close to tell if one is within that margin. Signs are counted likewise. A percentage is null where the mean size is within the margin. Agreement between methods doesn't show that they're right.", "quantities": [{"quantity": "1000 over the mean static permittivity", "methods_and_checks": [{"for": ["n = 0"], "about": "DFT in VASP at 0 K, in small ordered cells, from structures that the learned potential PET-MAD proposed. Each functional has its own relaxations. A ferroelectric cell's permittivity is that of one frozen domain. So a dopant or strain that makes it more polar can lower it here, and yet raise it at room temperature, by bringing the Curie point nearer. No such permittivity has a check against measurements. Of the checks against measurements that bear on such cells, r²SCAN+rVV10 passed 1 and missed 2, as the members' records say. Undoped rutile TiO₂ is much too soft here. Its permittivity in r²SCAN+rVV10 is about 270 along a and 440 along c, against a measured 90 and 167 at room temperature, and 115 and 251 at 4 K (Samara and Peercy). So it probably turns polar too readily with strain or dopants. In PBEsol even the stress-free crystal distorts, by its vibration at (½, ½, ¼), which the real one doesn't."}, {"for": ["n = 1 in 16 formula units, Ti₁₄GdTaO₃₂", "n = 1 in 8 formula units, Ti₆GdTaO₁₆"], "about": "DFT in VASP at 0 K, in small ordered cells, from structures that the learned potential PET-MAD proposed. Each functional has its own relaxations. A ferroelectric cell's permittivity is that of one frozen domain. So a dopant or strain that makes it more polar can lower it here, and yet raise it at room temperature, by bringing the Curie point nearer. No such permittivity has a check against measurements. Of the checks against measurements that bear on such cells, r²SCAN+rVV10 passed 1 and missed 3, as the members' records say. It missed the check of changes with doping and alloying. A doped cell is one arrangement in one shape of cell, either of which can decide the sign of a change. Undoped rutile TiO₂ is much too soft here. Its permittivity in r²SCAN+rVV10 is about 270 along a and 440 along c, against a measured 90 and 167 at room temperature, and 115 and 251 at 4 K (Samara and Peercy). So it probably turns polar too readily with strain or dopants. In PBEsol even the stress-free crystal distorts, by its vibration at (½, ½, ¼), which the real one doesn't."}], "members": [{"member": "n = 0", "note": "Its own record lists a doubt.", "r²SCAN+rVV10": 3.1, "PBEsol": 2.1, "LDA": 4.1}, {"member": "n = 1 in 16 formula units, Ti₁₄GdTaO₃₂", "note": "By formal charges, its ions' shifts give a polarisation in µC/cm² of 9.7 in r²SCAN+rVV10, 14.3 in PBEsol and 6.6 in the LDA. Its own record lists a doubt.", "r²SCAN+rVV10": 3.5, "PBEsol": 4.5, "LDA": 1.8}, {"member": "n = 1 in 8 formula units, Ti₆GdTaO₁₆", "note": "As the cell repeats, its added Gd and Ta atoms form endless rows of sites under 4.7 Å apart. By formal charges, its ions' shifts give a polarisation in µC/cm² of 5 in r²SCAN+rVV10, 7.8 in PBEsol and 5 in the LDA. In PBEsol a direction is too flat to resolve, so the value may be as low as 0. Its own record lists a doubt.", "r²SCAN+rVV10": 9.9, "PBEsol": 8.3, "LDA": 10.4}], "agreement": {"margin": 0.3, "all methods": {"on_each_member's_sign": {"agree": 3, "disagree": 0}, "on_each_pair's_order": {"agree": 2, "disagree": 1}}, "PBEsol against r²SCAN+rVV10": {"on_each_member's_sign": {"agree": 3, "disagree": 0}, "on_each_pair's_order": {"agree": 3, "disagree": 0}, "mean_difference": -0.533, "mean_absolute_difference_as_percent_of_the_mean_size": 21.8, "mean_absolute_difference_in_changes_between_members_as_percent_of_their_mean_size": 38.2}, "LDA against r²SCAN+rVV10": {"on_each_member's_sign": {"agree": 3, "disagree": 0}, "on_each_pair's_order": {"agree": 2, "disagree": 1}, "mean_difference": -0.0667, "mean_absolute_difference_as_percent_of_the_mean_size": 19.4, "mean_absolute_difference_in_changes_between_members_as_percent_of_their_mean_size": 39.7}}}, {"quantity": "the permittivity between fields of ±1 MV/cm along the most polarisable axis", "methods_and_checks": [{"for": ["n = 0"], "about": "DFT in VASP at 0 K, in small ordered cells, from structures that the learned potential PET-MAD proposed. Each functional has its own relaxations. Of the checks against measurements that bear on such cells, r²SCAN+rVV10 passed none and missed 1, as the members' records say."}, {"for": ["n = 1 in 16 formula units, Ti₁₄GdTaO₃₂", "n = 1 in 8 formula units, Ti₆GdTaO₁₆"], "about": "DFT in VASP at 0 K, in small ordered cells, from structures that the learned potential PET-MAD proposed. Each functional has its own relaxations. Of the checks against measurements that bear on such cells, r²SCAN+rVV10 passed none and missed 1, as the members' records say. A doped cell is one arrangement in one shape of cell, either of which can decide the sign of a change."}], "members": [{"member": "n = 0", "note": "Its own record lists a doubt.", "r²SCAN+rVV10": 304.0, "PBEsol": 415.0, "LDA": 272.0}, {"member": "n = 1 in 16 formula units, Ti₁₄GdTaO₃₂", "note": "Its own record lists a doubt.", "r²SCAN+rVV10": 223.0, "PBEsol": 261.0, "LDA": 177.0}, {"member": "n = 1 in 8 formula units, Ti₆GdTaO₁₆", "note": "As the cell repeats, its added Gd and Ta atoms form endless rows of sites under 4.7 Å apart. Its own record lists a doubt.", "r²SCAN+rVV10": 122.0, "PBEsol": 102.0, "LDA": 125.0}], "agreement": {"margin": 8.2, "all methods": {"on_each_member's_sign": {"agree": 3, "disagree": 0}, "on_each_pair's_order": {"agree": 3, "disagree": 0}}, "PBEsol against r²SCAN+rVV10": {"on_each_member's_sign": {"agree": 3, "disagree": 0}, "on_each_pair's_order": {"agree": 3, "disagree": 0}, "mean_difference": 43.0, "mean_absolute_difference_as_percent_of_the_mean_size": 26.0, "mean_absolute_difference_in_changes_between_members_as_percent_of_their_mean_size": 72.0}, "LDA against r²SCAN+rVV10": {"on_each_member's_sign": {"agree": 3, "disagree": 0}, "on_each_pair's_order": {"agree": 3, "disagree": 0}, "mean_difference": -25.0, "mean_absolute_difference_as_percent_of_the_mean_size": 12.5, "mean_absolute_difference_in_changes_between_members_as_percent_of_their_mean_size": 26.9}}}, {"quantity": "the gap, in eV", "methods_and_checks": [{"for": ["n = 0"], "about": "DFT in VASP at 0 K, in small ordered cells, from structures that the learned potential PET-MAD proposed. Each functional has its own relaxations, but for the hybrids and any G₀W₀, which are on the r²SCAN+rVV10 structures. Of the checks against measurements that bear on such cells, HSE06 passed 1 and missed none, as the members' records say."}, {"for": ["n = 1 in 16 formula units, Ti₁₄GdTaO₃₂", "n = 1 in 8 formula units, Ti₆GdTaO₁₆"], "about": "DFT in VASP at 0 K, in small ordered cells, from structures that the learned potential PET-MAD proposed. Each functional has its own relaxations, but for the hybrids and any G₀W₀, which are on the r²SCAN+rVV10 structures. Of the checks against measurements that bear on such cells, HSE06 passed 1 and missed none, as the members' records say. A doped cell is one arrangement in one shape of cell, either of which can decide the sign of a change."}], "members": [{"member": "n = 0", "note": "Its own record lists a doubt.", "r²SCAN+rVV10": 2.21, "PBEsol": 1.87, "LDA": 1.84, "HSE06": 3.4, "dielectric-dependent hybrid": 3.0, "G₀W₀": 3.56}, {"member": "n = 1 in 16 formula units, Ti₁₄GdTaO₃₂", "note": "Its own record lists a doubt.", "r²SCAN+rVV10": 2.21, "PBEsol": 1.9, "LDA": 1.8, "HSE06": 3.39, "dielectric-dependent hybrid": 3.08}, {"member": "n = 1 in 8 formula units, Ti₆GdTaO₁₆", "note": "As the cell repeats, its added Gd and Ta atoms form endless rows of sites under 4.7 Å apart. Its own record lists a doubt.", "r²SCAN+rVV10": 2.46, "PBEsol": 2.14, "LDA": 2.04, "HSE06": 3.65, "dielectric-dependent hybrid": 3.48}], "agreement": {"margin": 0.02, "all methods": {"on_each_member's_sign": {"agree": 3, "disagree": 0}, "on_each_pair's_order": {"agree": 2, "disagree": 1}}, "PBEsol against r²SCAN+rVV10": {"on_each_member's_sign": {"agree": 3, "disagree": 0}, "on_each_pair's_order": {"agree": 2, "disagree": 0, "too_close_to_tell": 1}, "mean_difference": -0.323, "mean_absolute_difference_as_percent_of_the_mean_size": 14.1, "mean_absolute_difference_in_changes_between_members_as_percent_of_their_mean_size": 12.0}, "LDA against r²SCAN+rVV10": {"on_each_member's_sign": {"agree": 3, "disagree": 0}, "on_each_pair's_order": {"agree": 2, "disagree": 0, "too_close_to_tell": 1}, "mean_difference": -0.4, "mean_absolute_difference_as_percent_of_the_mean_size": 17.4, "mean_absolute_difference_in_changes_between_members_as_percent_of_their_mean_size": 20.0}, "HSE06 against r²SCAN+rVV10": {"on_each_member's_sign": {"agree": 3, "disagree": 0}, "on_each_pair's_order": {"agree": 2, "disagree": 0, "too_close_to_tell": 1}, "mean_difference": 1.19, "mean_absolute_difference_as_percent_of_the_mean_size": 51.7, "mean_absolute_difference_in_changes_between_members_as_percent_of_their_mean_size": 4.0}, "dielectric-dependent hybrid against r²SCAN+rVV10": {"on_each_member's_sign": {"agree": 3, "disagree": 0}, "on_each_pair's_order": {"agree": 2, "disagree": 0, "too_close_to_tell": 1}, "mean_difference": 0.893, "mean_absolute_difference_as_percent_of_the_mean_size": 39.0, "mean_absolute_difference_in_changes_between_members_as_percent_of_their_mean_size": 92.0}}}]}